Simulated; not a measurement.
{"formula": "Ba2Ag2Al3", "space_group": "C2/m", "property": "electric field gradients and quadrupole couplings", "method": {"name": "r²SCAN", "program": "dft", "known_error": "In our tests on 74 crystals, 83 quadrupole couplings of various elements lay typically 10% from the measured ones, and within 25% four times in five, though small ones can be far off."}, "notes": ["The gradients are for atoms at rest. Vzz is the tensor's principal value of largest size. A coupling is the size of eQVzz/h, for the isotope's tabulated quadrupole moment Q (Stone, IAEA, INDC(NDS)-0833, 2021). A site's number counts its element's sites in the structure's order."], "caution": "Some of these results are doubtful; see the notes after them.", "structure": {"cell": {"a": 12.578, "b": 4.555, "c": 7.192, "beta": 101.11}, "sites": [["Ba", "4i", 0.3203, 0, 0.2713], ["Ag", "4i", 0.4217, 0, 0.8144], ["Al", "2a", 0, 0, 0], ["Al", "4i", 0.0579, 0, 0.3681]], "relaxed_in": "r²SCAN", "starting_structure": "a calculated one from the Alexandria database"}, "values": {"sites": {"Ba": {"Vzz_1e21_V_per_m2": -7.15, "asymmetry": 0.21, "isotope": "137Ba", "quadrupole_coupling_size_MHz": 40.8, "highest_NQR_line_MHz": 20.5}, "Ag": {"Vzz_1e21_V_per_m2": 12.5, "asymmetry": 0.68}, "Al1": {"Vzz_1e21_V_per_m2": 1.93, "asymmetry": 0.36, "Vzz_axis": "at 81° to its shortest bond (to Al)", "isotope": "27Al", "quadrupole_coupling_size_MHz": 6.84, "highest_NQR_line_MHz": 2.0}, "Al2": {"Vzz_1e21_V_per_m2": -1.18, "asymmetry": 0.72, "Vzz_axis": "along c", "isotope": "27Al", "quadrupole_coupling_size_MHz": 4.17, "highest_NQR_line_MHz": 1.15}}}, "ground_state": {"method": "r²SCAN", "program": "dft", "energy_above_hull_meV_per_atom": 59, "magnetic_order": "none"}, "notes_on_the_results": {"notes": ["By Löwdin's projections, Al1's p orbital along the axis of Vzz holds 0.87 electrons, and the two across it 0.88 each on average; Al2's p orbital along the axis of Vzz holds 0.80 electrons, and the two across it 0.81 each on average. These counts move charge from anions to cations, so they compare only between sites with like neighbours, and to about 0.03 electron. In our tests an imbalance of under 0.2 electron followed the gradient poorly.", "At Ba and Ag, a coarser mesh of k-points may change the gradient by up to a quarter, or by 0.04 × 10²¹ V/m² where it is small."]}, "run_times": {"this_property": ["r²SCAN single point with electric field gradients, 2 runs (7 atoms): 13 s (972 k-points) and 24 s (2,160 k-points) on 16 vCPUs (AMD EPYC).", "r²SCAN single point (7 atoms, 480 k-points): 10 s on 16 vCPUs (AMD EPYC).", "Together these used 13 vCPU-minutes."]}}